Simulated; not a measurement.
{"formula": "K3NbS4", "space_group": "Pnma", "property": "surface energy and band edges", "of": {"face": "(0 1 1)", "termination": "S, with S at 0.92 Å beneath it as cut"}, "method": {"name": "r²SCAN+rVV10 on a slab, with HSE06 for the band edges that are marked so", "program": "dft", "known_error": "In our tests on ten faces, ionisation energies were on average 0.4 eV off in HSE06 and 0.8 in r²SCAN, and up to 1.1 and 1.7 too low (MgO), and seven faces' affinities 0.3 and 0.4 eV off on average, and up to 0.9 and 1.2; the surface energy is untested."}, "notes": ["The band edges are the crystal's own, and leave out the face's states in the gap.", "The cut isn't flat, but goes round some atoms.", "The cut breaks 18.4 K–S (3.10 to 3.66 Å) bonds per nm², for the two new faces together.", "The slab is bare and stoichiometric. A learned potential (PET-OMat) chose its cut and starting positions, from which r²SCAN+rVV10 relaxed it, with its middle held. A reconstruction may have been missed.", "The remaining notes are on the crystal's structure and ground state.", "The gap in r²SCAN+rVV10 is typically 20 to 30% too narrow, by our tests."], "values": {"surface_energy_J_per_m2": 0.36, "ionisation_energy_eV": 5.95, "electron_affinity_eV": 3.27, "ionisation_energy_hse06_eV": 6.3, "electron_affinity_hse06_eV": 2.99, "gap_at_face_eV": 2.4, "filled_surface_states_above_valence_top_eV": 0.28, "tensile_surface_stress_averaged_over_directions_N_per_m": 0.2, "outer_atoms_move_out_from_slab_middle_A": {"S": 0.07}}, "structure": {"cell": {"a": 9.24, "b": 10.614, "c": 9.349}, "sites": [["K", "4c", 0.1346, 0.25, 0.0827], ["K", "8d", 0.0564, 0.5443, 0.289], ["Nb", "4c", 0.2138, 0.25, 0.5139], ["S", "4c", 0.1916, 0.25, 0.7561], ["S", "4c", 0.4879, 0.25, 0.0852], ["S", "8d", 0.1661, 0.5726, 0.9479]], "relaxed_in": "r²SCAN+rVV10", "starting_structure": "a calculated one from the Materials Project", "slab": {"atoms": 96, "thickness_A": 21.0, "surface_cell": {"a": 9.24, "b": 14.14, "gamma": 90.0}}}, "ground_state": {"method": "r²SCAN+rVV10", "program": "dft", "energy_above_hull_meV_per_atom": 0, "magnetic_order": "none"}, "notes_on_the_results": {"notes": ["Another cut of this face gives 0.31 J/m²."]}, "run_times": {"this_property": ["The learned potential PET-OMat, first guess at the structure, which DFT may not use (32 atoms): 14 s on 4 vCPUs (AMD EPYC).", "The learned potential PET-OMat, screening and relaxations of candidate slabs, 3 runs (at most 128 atoms): from 51 s (1 face) to 12 min (14 faces) on 16 vCPUs (AMD EPYC), summing to 15 min.", "r²SCAN+rVV10 relaxation in a fixed cell, 12 runs (4 k-points, cell with vacuum): from 36 s (32 atoms, 6 steps) to 2.0 min (96 atoms, 6 steps) on 16 vCPUs (Intel Xeon), summing to 16 min.", "r²SCAN+rVV10 single point, 21 runs: from 14 s (32 atoms, 18 k-points) to 2.2 min (96 atoms, 6 k-points, cell with vacuum) on 16 vCPUs, summing to 15 min.", "r²SCAN+rVV10 single point with band energies, 7 runs: from 12 s (32 atoms, 3×3×3 k-mesh, bands at 1 k-point) to 2.9 min (96 atoms, 6 k-points, bands at 12 k-points, cell with vacuum) on 16 vCPUs (Intel Xeon), summing to 12 min.", "r²SCAN+rVV10 single point with band energies (32 atoms, 8 k-points, bands at 1 k-point): 20 s on 4 vCPUs (Intel Xeon).", "HSE06 single point (32 atoms, 8 k-points): 25 s on 32 vCPUs (Intel Xeon).", "HSE06 single point, 6 runs (cell with vacuum): from 64 s (32 atoms, 4 k-points) to 4.8 min (64 atoms, 4 k-points) on 16 vCPUs (Intel Xeon), summing to 18 min.", "Together these used 20 vCPU-hours.", "These runs were for 6 cuts of its faces together."]}}